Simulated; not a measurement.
{"formula": "Fe3GaAl", "space_group": "R-3m", "property": "magnetocrystalline anisotropy and orbital moments", "method": {"name": "r²SCAN with spin–orbit coupling, in the projected form, by second variation, summed by tetrahedra, without the spins' canting", "program": "dft", "known_error": "On 20 ferromagnetic metals in our tests, given their measured structures and orders, it had the measured easy direction for 16 and the anisotropy constant within a factor of two for 10, but another order can reverse its sign. r²SCAN has no unique form for spins that can tilt. On 60 random magnets with small cells, in the DFT code but with smearing, older PAW data and coarser k-meshes, the spin–orbit part in its multicollinear form, which we trust less, differed from the projected form's by a median of 21%, and had the other sign for 6."}, "notes": ["The anisotropy field is 2K/M, the magnetic hardness is √(K/μ₀M²), and the bound on the energy product is for a coercivity as large as that field.", "The anisotropy is for 0 K, and includes the dipolar energy. We haven't tested the orbital moments against measurements.", "The remaining notes are on the crystal's structure and ground state.", "r²SCAN puts the magnetic metals Cr, Fe and Co too low in energy beside many of their compounds, so one that has been made can seem unstable, most of all where that element is among its competing phases.", "r²SCAN can give a metal moments that are too large, or that the real one lacks, and can choose the wrong order."], "structure": {"cell": {"a": 5.008, "c": 18.861}, "sites": [["Fe", "18h", 0.1658, 0.8342, 0.4439], ["Ga", "6c", 0, 0, 0.3321], ["Al", "6c", 0, 0, 0.1031]], "relaxed_in": "r²SCAN", "starting_structure": "a calculated one from the Alexandria database"}, "values": {"anisotropy_constant_MJ_per_m3": 0.41, "anisotropy_energy_meV_per_magnetic_atom": 0.058, "easy_axis": "c", "direction_is_clear_of_the_k_point_error": true, "anisotropy_field_T": 0.94, "magnetic_hardness_parameter": 0.65, "bound_on_the_energy_product_kJ_per_m3": 240, "spin_magnetisation_T": 1.1, "orbital_moments_μB": {"spins along c": {"Fe": 0.055, "Ga": -0.001}, "spins along a": {"Fe": 0.054, "Ga": -0.002}}}, "ground_state": {"method": "r²SCAN", "program": "dft", "energy_above_hull_meV_per_atom": 110, "magnetic_order": "ferromagnetic"}, "notes_on_the_results": {"notes": ["Spin–orbit coupling is added to the collinear state by second variation. In r²SCAN the spin moments within atomic spheres are Fe 2.38, Ga −0.11, Al −0.16 μB.", "The easy axis is c. Spins at right angles to it, along a, cost 0.058 meV per magnetic atom more, so K = 0.41 MJ/m³, to within about 0.01 from the k-points and how they are summed.", "In meV per magnetic atom, the energy along a less that along c is made of +0.092 from spin–orbit coupling in second variation with smearing, +0.001 from removing the smearing and −0.034 from the dipolar fields between the atoms (without a sample's shape). Half the change in each element's spin–orbit energy is Fe +0.097, Ga −0.007, Al −0.001. That splits what two elements cause together equally between them, and would add up to the first part if second order were exact.", "Orbital moments are means over a site's atoms, projected on orthogonalised (Löwdin) atomic orbitals, in second variation, and positive where parallel to the atom's spin.", "The dipolar part is summed over the spin density of the run without spin–orbit coupling. It leaves out each atom's field on itself, taking an atom to be all the points that lie nearest to it.", "In its projected form, r²SCAN sees the spin density only along the direction that is being tested, so a tilt of the spins away from that direction has no exchange field. Symmetry lets the spins cant when they lie along some of these directions. The projected form leaves out the energy of that canting, which can exceed the whole anisotropy, and reverse its sign.", "The finest k-mesh has 2,560 points. The directions' energies are summed on it by tetrahedra, which have no smearing but converge more slowly with the k-mesh. The density, the spin and orbital moments and the elements' shares have a Gaussian smearing of 0.1 eV. The PAW data and the cutoff, of 561 eV, are the defaults of the DFT code."]}, "run_times": {"this_property": ["r²SCAN single point (10 atoms, 320 k-points, spin-polarised): 15 s on 4 vCPUs (Intel Xeon).", "NumPy and SciPy, dipolar sum over the spin density: 5 s on 4 vCPUs (Intel Xeon).", "r²SCAN single point with force-theorem magnetic anisotropy, continued from the converged state (10 atoms, 320 k-points, 2,560-point k-mesh for the non-self-consistent bands, spin-polarised): 1.9 min on 4 vCPUs (Intel Xeon).", "Together these used 8.9 vCPU-minutes."]}}